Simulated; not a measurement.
{"formula": "Sr2PtRhN2", "space_group": "Pmmm", "property": "Bader charges", "method": {"name": "r²SCAN, with Bader's analysis of the density", "program": "our DFT code", "known_error": "In our tests on over 100 crystals, our DFT code's and VASP's mean charges of an element differed by 0.01 e in the median, and by about 0.3 e at most, in perchlorates, where our DFT code's match a calculation with all the electrons."}, "notes": ["Sites are numbered by element in the order of the structure's list, and are given only where an element's atoms differ by 0.05 e or more.", "A Bader charge is not an oxidation state: in a salt it's usually smaller, and in an alloy it also counts how the atoms share the space.", "Our own script averages the atoms' charges, and gives any maximum of the density on a bond between two like atoms of a non-metal or metalloid to those atoms.", "Electrons between the atoms, as in an electride, count as an atom's unless the density has a maximum there.", "The values leave out spin–orbit coupling."], "structure": {"cell": {"a": 3.778, "b": 3.806, "c": 7.761}, "sites": [["Sr", "2q", 0, 0, 0.2545], ["Pt", "1f", 0.5, 0.5, 0], ["Rh", "1h", 0.5, 0.5, 0.5], ["N", "1b", 0.5, 0, 0], ["N", "1g", 0, 0.5, 0.5]], "relaxed_in": "r²SCAN", "starting_structure": "a calculated one from the Open Quantum Materials Database"}, "values": {"mean_charges_e": {"Sr": 1.46, "Pt": -0.16, "Rh": -0.19, "N": -1.29}, "charges_of_unlike_sites_e": {"N1": -1.26, "N2": -1.32}, "mean_basin_volumes_Å3": {"Sr": 17.5, "Pt": 26.1, "Rh": 24.6, "N": 12.9}}, "ground_state": {"method": "r²SCAN", "program": "our DFT code", "energy_above_hull_meV_per_atom": 0, "magnetic_order": "none"}, "run_times": {"this_property": ["Our DFT code, r²SCAN single point with Bader charges (6 atoms, 800 k-points): 19 s on 4 vCPUs (AMD EPYC)."]}}